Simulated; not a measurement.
{"material": "amorphous Be₀.₉Ba₀.₁O₀.₈₆N₀.₁ on monolayer MoSe₂", "family": "amorphous insulators on monolayer channels", "design": {"channel": "MoSe2", "host": "Be", "guest": "Ba", "share": 0.1, "nitrogen": 0.1}, "what": "one periodic stack of amorphous Be₀.₉Ba₀.₁O₀.₈₆N₀.₁ and monolayer MoSe₂, with two interfaces", "formula": "Ba9Be79Mo12H8N8O80Se24", "method": "A stack is periodic, with one perfect trigonal prismatic sheet of 12 formula units between the two faces of a film of the insulator. The film was melted and quenched alone by the learned potential PET-MAD, with every mass set to 25 u, and four hydrogens on each face, which extra anions balance (two H₂O in an oxide). Restraints kept it within 21 Å, the anions apart, and each hydrogen on an anion near its face. That potential, with D3's dispersion, laid the sheet on the film and set the stack's height. Then r²SCAN+rVV10 relaxed its atoms for up to about eight steps at Γ, and r²SCAN at one other k-point lined up the sheet and the film's middle by the potentials at their atoms. The insulator's edges are medians over 6 cells of the glass alone, which PET-MAD quenched and r²SCAN relaxed. They are from PBE0 with 1/ε∞ of exact exchange, in one snapshot of PET-MAD's zero-point and 300 K vibrations. The sheet is cut from the 2H crystal, as r²SCAN+rVV10 relaxes that. Its edges are the free sheet's in HSE06, each moved as spin–orbit coupling moves r²SCAN's. The code is our DFT code, but for the crystal, the spin–orbit shifts and the glass's ε∞, which are VASP's.", "check_against_measurements": {"summary": "This method failed its check, against 20 barriers for holes by photoemission on MoS₂ and WS₂ of one or more layers. A change of insulator was 1.31 eV off (root mean square), where 0.5 was allowed and predicting no change gives 1.28. The values were 1.0 eV off, and the worst, one each of TiO₂ and ZnO, 2.5 eV. Three changes of channel on silica were 0.95 eV off, against 0.57. Six conduction edges by internal photoemission were from 0.4 eV too low to 1.4 eV too high. These figures are from before hydrogen was tethered to the anions in the melt. The channel's gap, which the barrier for electrons subtracts, is unchecked, as are the density, the permittivity and the bonds.", "properties": {}}, "caveats": ["The barriers rest on the dipoles of the film's faces, which the potential and the assumed amount of hydrogen set, and the standard errors leave that out. The potential feels no long-range field, and nothing keeps a film unpolarised. So a stack's barriers are for the film's middle, between faces whose own can differ by 2 eV. An insulator that is grown on a sheet may meet it quite differently, and its screening of the sheet's gap isn't included.", "A stack has a gap if r²SCAN gives it over 0.3 eV at its one k-point. The others are averaged in, and the mean is unsound if they are the majority.", "By our own rule, a cell is partly crystallised if its cations' strongest Bragg peak is over half a perfect crystal's. Glassy ones have 0.15 to 0.4 of it, and some lie between.", "The hybrid's gaps of these glasses can miss those of real films by about 2 eV either way. Silica's is 9.9 eV against a measured 8.9 (Afanas'ev and Stesmans, 2000).", "The quick quench leaves defects in some films, such as molecules of water, or silicon with under four anions."], "this_stack": {"electron_barrier_ev": 3.482, "hole_barrier_ev": 1.38, "r2scan_gap_at_one_k_point_ev": 0.768}, "mean_of_all_stacks": {"electron_barrier_ev": 3.432, "hole_barrier_ev": 1.429, "percent_with_a_gap": 93.75}, "partly_crystallised": false, "strongest_bragg_peak_of_the_cations": 0.104, "closest_pair_across_without_hydrogen": {"atoms": "Se–Be", "angstrom": 2.76}, "hydrogens_on_no_anion": 0, "oxygens_with_two_or_more_hydrogens": 0, "quench_ps": 15.6, "structure_from_learned_potential": {"lattice_angstrom": [[11.46, 0.0, 0.0], [-5.73, 9.924, 0.0], [0.0, 0.0, 25.257]], "sites_fractional": [["Mo", 0.1522, 0.6637, 0.0725], ["Se", 0.8207, 0.3282, 0.0054], ["Se", 0.8156, 0.3279, 0.1377], ["Mo", 0.3168, 0.9926, 0.0701], ["Se", 0.9862, 0.6622, 0.0057], ["Se", 0.9839, 0.6615, 0.1363], ["Mo", 0.15, 0.1598, 0.0722], ["Se", 0.8185, 0.8282, 0.0057], ["Se", 0.8186, 0.8268, 0.1375], ["Mo", 0.3186, 0.4962, 0.0731], ["Se", 0.9826, 0.1604, 0.008], ["Se", 0.9841, 0.1597, 0.1385], ["Mo", 0.4859, 0.8289, 0.0719], ["Se", 0.1496, 0.4956, 0.0096], ["Se", 0.1509, 0.4957, 0.1385], ["Mo", 0.4857, 0.3283, 0.0699], ["Se", 0.1501, 0.995, 0.0052], ["Se", 0.1528, 0.9942, 0.137], ["Mo", 0.6529, 0.6611, 0.0715], ["Se", 0.3147, 0.3292, 0.0071], ["Se", 0.3199, 0.3271, 0.137], ["Mo", 0.8172, 0.993, 0.0724], ["Se", 0.4847, 0.661, 0.0074], ["Se", 0.4877, 0.663, 0.1375], ["Mo", 0.6533, 0.161, 0.0705], ["Se", 0.3185, 0.8259, 0.0054], ["Se", 0.3198, 0.8303, 0.1369], ["Mo", 0.8182, 0.4944, 0.0709], ["Se", 0.4855, 0.1605, 0.0046], ["Se", 0.4842, 0.159, 0.1333], ["Mo", 0.9852, 0.8282, 0.0714], ["Se", 0.6522, 0.4951, 0.0049], ["Se", 0.6508, 0.4926, 0.1361], ["Mo", 0.9829, 0.327, 0.0732], ["Se", 0.6523, 0.9935, 0.0058], ["Se", 0.6517, 0.9954, 0.1371], ["Be", 0.0508, 0.1987, 0.7825], ["Be", 0.2698, 0.1786, 0.6246], ["Ba", 0.1645, 0.7655, 0.3488], ["Be", 0.3917, 0.3629, 0.5457], ["O", 0.9449, 0.0351, 0.3067], ["Be", 0.6675, 0.318, 0.6655], ["O", 0.6955, 0.9011, 0.6271], ["Be", 0.7646, 0.4635, 0.59], ["O", 0.5142, 0.4979, 0.5289], ["Be", 0.689, 0.0589, 0.2917], ["Be", 0.7955, 0.7492, 0.7497], ["O", 0.4992, 0.2361, 0.2506], ["Be", 0.433, 0.9051, 0.2596], ["Be", 0.1674, 0.6675, 0.5236], ["Be", 0.8318, 0.4377, 0.5157], ["O", 0.3914, 0.9684, 0.5949], ["Ba", 0.2435, 0.9909, 0.728], ["Be", 0.5828, 0.6398, 0.8138], ["Be", 0.163, 0.4618, 0.7154], ["O", 0.6115, 0.5115, 0.2652], ["Be", 0.9308, 0.0137, 0.3765], ["Be", 0.7358, 0.5114, 0.7939], ["Be", 0.4215, 0.8253, 0.8103], ["Be", 0.492, 0.9625, 0.4435], ["O", 0.9514, 0.1284, 0.7388], ["Ba", 0.9184, 0.7884, 0.4698], ["Be", 0.0429, 0.2676, 0.4156], ["O", 0.6036, 0.3949, 0.77], ["Be", 0.8401, 0.9245, 0.6104], ["O", 0.0008, 0.381, 0.7212], ["Be", 0.9521, 0.4438, 0.8429], ["O", 0.6466, 0.0572, 0.5658], ["O", 0.7912, 0.7682, 0.2824], ["O", 0.3621, 0.3372, 0.6053], ["O", 0.2274, 0.0905, 0.8194], ["O", 0.6741, 0.6389, 0.4304], ["Be", 0.9188, 0.7587, 0.2706], ["Be", 0.6823, 0.1963, 0.5868], ["Be", 0.4768, 0.3397, 0.6497], ["O", 0.7322, 0.6494, 0.8013], ["O", 0.1022, 0.3284, 0.9107], ["Be", 0.9997, 0.0346, 0.5509], ["O", 0.8248, 0.1881, 0.3067], ["Be", 0.6859, 0.9248, 0.3803], ["N", 0.8372, 0.4371, 0.8008], ["O", 0.5128, 0.7732, 0.7836], ["O", 0.2351, 0.9618, 0.5134], ["Be", 0.0272, 0.6011, 0.4496], ["Be", 0.2457, 0.371, 0.2864], ["Be", 0.9961, 0.2364, 0.8709], ["O", 0.5598, 0.6876, 0.8721], ["Be", 0.4155, 0.2567, 0.4573], ["Be", 0.5682, 0.4878, 0.4304], ["O", 0.4736, 0.1342, 0.338], ["Be", 0.4276, 0.0857, 0.3992], ["O", 0.9361, 0.9588, 0.663], ["Be", 0.1028, 0.4247, 0.3332], ["O", 0.6378, 0.1756, 0.8003], ["Be", 0.6252, 0.4652, 0.5087], ["Be", 0.0739, 0.0063, 0.3159], ["O", 0.9572, 0.5834, 0.3967], ["Ba", 0.7949, 0.1343, 0.4854], ["O", 0.4217, 0.7689, 0.2759], ["O", 0.7702, 0.2995, 0.3962], ["O", 0.8029, 0.6831, 0.6932], ["O", 0.2303, 0.1004, 0.3016], ["O", 0.0935, 0.3098, 0.2957], ["O", 0.0724, 0.3038, 0.4803], ["O", 0.903, 0.8602, 0.5692], ["O", 0.3455, 0.3735, 0.3262], ["O", 0.052, 0.983, 0.3813], ["Be", 0.804, 0.8962, 0.31], ["O", 0.4589, 0.5052, 0.794], ["Be", 0.1535, 0.4805, 0.9016], ["Be", 0.2119, 0.9789, 0.2685], ["Be", 0.312, 0.6181, 0.2817], ["Ba", 0.4358, 0.6596, 0.4688], ["N", 0.5807, 0.3655, 0.4567], ["O", 0.3084, 0.5303, 0.9061], ["O", 0.4752, 0.7409, 0.6816], ["O", 0.1654, 0.2414, 0.4099], ["O", 0.61, 0.1747, 0.6405], ["O", 0.756, 0.8629, 0.7472], ["O", 0.5685, 0.0408, 0.2615], ["O", 0.9015, 0.13, 0.3971], ["Be", 0.034, 0.6968, 0.6161], ["Ba", 0.729, 0.3752, 0.2962], ["O", 0.898, 0.2844, 0.8529], ["Be", 0.6391, 0.8878, 0.7531], ["O", 0.7769, 0.3315, 0.5631], ["Be", 0.2556, 0.3781, 0.9087], ["O", 0.8338, 0.1749, 0.6534], ["O", 0.7898, 0.8707, 0.3803], ["Ba", 0.5639, 0.6223, 0.6251], ["O", 0.4263, 0.4607, 0.4114], ["O", 0.3071, 0.2463, 0.5039], ["Be", 0.7868, 0.5621, 0.6618], ["N", 0.139, 0.0613, 0.5894], ["O", 0.9125, 0.6208, 0.2625], ["Be", 0.5526, 0.0384, 0.7681], ["O", 0.9724, 0.8754, 0.748], ["Be", 0.082, 0.44, 0.4899], ["O", 0.054, 0.8205, 0.6482], ["Be", 0.4078, 0.6597, 0.879], ["N", 0.9521, 0.4565, 0.4793], ["Be", 0.6388, 0.2717, 0.4311], ["O", 0.673, 0.9245, 0.3149], ["O", 0.031, 0.1385, 0.841], ["N", 0.6499, 0.4315, 0.6388], ["O", 0.1528, 0.7273, 0.4692], ["O", 0.0084, 0.3713, 0.3818], ["O", 0.2008, 0.5533, 0.521], ["Be", 0.6757, 0.7164, 0.3825], ["Be", 0.7738, 0.2676, 0.8246], ["Be", 0.0343, 0.9041, 0.6031], ["N", 0.3355, 0.1738, 0.4038], ["Be", 0.1547, 0.2239, 0.4772], ["Be", 0.5894, 0.8855, 0.6717], ["O", 0.392, 0.1679, 0.6518], ["Be", 0.9302, 0.2221, 0.7029], ["Be", 0.4695, 0.0994, 0.2775], ["N", 0.6228, 0.0025, 0.719], ["Be", 0.8992, 0.9732, 0.726], ["O", 0.8955, 0.0735, 0.5741], ["Be", 0.9108, 0.4296, 0.4122], ["O", 0.4226, 0.8858, 0.5022], ["O", 0.3139, 0.3039, 0.8775], ["O", 0.0853, 0.5456, 0.8708], ["Be", 0.4565, 0.0943, 0.6287], ["O", 0.347, 0.9272, 0.4142], ["Be", 0.2015, 0.2125, 0.8329], ["Be", 0.9587, 0.1772, 0.2991], ["Ba", 0.976, 0.8817, 0.8493], ["Be", 0.495, 0.4265, 0.7521], ["Be", 0.9443, 0.8213, 0.6871], ["O", 0.4076, 0.9403, 0.7872], ["O", 0.1478, 0.735, 0.5742], ["Be", 0.2826, 0.3486, 0.6704], ["Be", 0.3099, 0.4607, 0.7803], ["Be", 0.857, 0.2348, 0.3687], ["Be", 0.3175, 0.3154, 0.3875], ["O", 0.1994, 0.3128, 0.7865], ["O", 0.1544, 0.8024, 0.8445], ["O", 0.2078, 0.5695, 0.3245], ["Be", 0.5411, 0.7806, 0.3088], ["Be", 0.1992, 0.0773, 0.5255], ["Be", 0.414, 0.6867, 0.7351], ["O", 0.0582, 0.8807, 0.2789], ["O", 0.0645, 0.0671, 0.4933], ["Be", 0.4908, 0.9648, 0.5531], ["Be", 0.67, 0.3071, 0.7681], ["O", 0.1845, 0.1907, 0.6752], ["Be", 0.0706, 0.0864, 0.6433], ["Be", 0.1923, 0.695, 0.8587], ["Ba", 0.0343, 0.3986, 0.6022], ["O", 0.2122, 0.4325, 0.6643], ["O", 0.3454, 0.742, 0.8592], ["Be", 0.7681, 0.0545, 0.6066], ["O", 0.7703, 0.5284, 0.5321], ["O", 0.3253, 0.9479, 0.2617], ["Be", 0.6493, 0.6442, 0.2907], ["O", 0.9042, 0.5618, 0.6264], ["Be", 0.2815, 0.8842, 0.4717], ["O", 0.5934, 0.9134, 0.4232], ["O", 0.4293, 0.4002, 0.698], ["O", 0.7449, 0.3056, 0.7134], ["O", 0.5522, 0.1221, 0.4428], ["N", 0.5557, 0.6617, 0.3362], ["Be", 0.4449, 0.5105, 0.3526], ["Be", 0.8836, 0.3978, 0.7432], ["Be", 0.7007, 0.1427, 0.6863], ["Be", 0.1744, 0.1073, 0.4042], ["Be", 0.2538, 0.8949, 0.5646], ["O", 0.3105, 0.5009, 0.2477], ["Be", 0.3539, 0.162, 0.3397], ["O", 0.2767, 0.5621, 0.7534], ["H", 0.5222, 0.435, 0.2696], ["H", 0.4848, 0.2376, 0.2134], ["H", 0.9703, 0.6267, 0.2338], ["H", 0.3909, 0.5242, 0.228], ["H", 0.307, 0.1046, 0.8377], ["H", 0.3929, 0.3687, 0.8579], ["H", 0.2416, 0.8782, 0.8346], ["H", 0.581, 0.6479, 0.9014]]}, "structure_after_r2scan": {"lattice_angstrom": [[11.46, 0.0, 0.0], [-5.73, 9.924, 0.0], [0.0, 0.0, 25.257]], "sites_fractional": [["Mo", 0.1565, 0.6515, 0.0737], ["Se", 0.8241, 0.3163, 0.0068], ["Se", 0.8205, 0.3152, 0.1393], ["Mo", 0.3222, 0.9818, 0.0718], ["Se", 0.9898, 0.6501, 0.0072], ["Se", 0.989, 0.6497, 0.1385], ["Mo", 0.1548, 0.1491, 0.0735], ["Se", 0.8222, 0.8155, 0.0074], ["Se", 0.8233, 0.815, 0.1397], ["Mo", 0.3225, 0.484, 0.0747], ["Se", 0.9871, 0.1481, 0.0082], ["Se", 0.9885, 0.1483, 0.14], ["Mo", 0.49, 0.8169, 0.0733], ["Se", 0.1548, 0.4844, 0.0102], ["Se", 0.1542, 0.4835, 0.1399], ["Mo", 0.4896, 0.3157, 0.0724], ["Se", 0.1549, 0.9834, 0.0068], ["Se", 0.1573, 0.9828, 0.1387], ["Mo", 0.657, 0.6485, 0.0737], ["Se", 0.3209, 0.3181, 0.0085], ["Se", 0.3231, 0.3155, 0.1393], ["Mo", 0.8222, 0.9814, 0.0738], ["Se", 0.4897, 0.6491, 0.0088], ["Se", 0.4916, 0.6512, 0.1395], ["Mo", 0.6567, 0.1489, 0.0722], ["Se", 0.323, 0.815, 0.0066], ["Se", 0.3236, 0.8178, 0.1389], ["Mo", 0.8225, 0.4822, 0.0728], ["Se", 0.4897, 0.1492, 0.0061], ["Se", 0.489, 0.1462, 0.1366], ["Mo", 0.9894, 0.8165, 0.0731], ["Se", 0.6563, 0.4828, 0.0069], ["Se", 0.6561, 0.4806, 0.139], ["Mo", 0.9878, 0.3152, 0.0741], ["Se", 0.6567, 0.9816, 0.007], ["Se", 0.6565, 0.9834, 0.1391], ["Be", 0.0534, 0.1998, 0.7824], ["Be", 0.2705, 0.1811, 0.6241], ["Ba", 0.1627, 0.772, 0.3494], ["Be", 0.3927, 0.3653, 0.545], ["O", 0.9423, 0.0363, 0.3054], ["Be", 0.6675, 0.3199, 0.6659], ["O", 0.6916, 0.9015, 0.6264], ["Be", 0.7648, 0.4659, 0.5896], ["O", 0.5156, 0.5022, 0.5286], ["Be", 0.6864, 0.0619, 0.2902], ["Be", 0.7943, 0.7507, 0.7497], ["O", 0.5007, 0.2408, 0.2475], ["Be", 0.4306, 0.9076, 0.2583], ["Be", 0.1675, 0.6722, 0.523], ["Be", 0.8329, 0.4411, 0.515], ["O", 0.3904, 0.9726, 0.594], ["Ba", 0.2418, 0.987, 0.7257], ["Be", 0.5908, 0.6319, 0.8169], ["Be", 0.1637, 0.4627, 0.7169], ["O", 0.5999, 0.5162, 0.2617], ["Be", 0.9299, 0.0167, 0.3757], ["Be", 0.7402, 0.5117, 0.7943], ["Be", 0.4199, 0.8345, 0.8125], ["Be", 0.4917, 0.9647, 0.4427], ["O", 0.9516, 0.129, 0.7391], ["Ba", 0.9193, 0.7897, 0.4706], ["Be", 0.0436, 0.272, 0.4137], ["O", 0.6063, 0.3958, 0.7704], ["Be", 0.8374, 0.9261, 0.6097], ["O", 0.0012, 0.3811, 0.722], ["Be", 0.9564, 0.4459, 0.8431], ["O", 0.646, 0.0603, 0.5649], ["O", 0.7864, 0.7708, 0.2809], ["O", 0.364, 0.3382, 0.6046], ["O", 0.2266, 0.0877, 0.8177], ["O", 0.673, 0.6435, 0.4307], ["Be", 0.9134, 0.7599, 0.2691], ["Be", 0.6829, 0.1996, 0.5864], ["Be", 0.4767, 0.3407, 0.6492], ["O", 0.7372, 0.6496, 0.8022], ["O", 0.1066, 0.3299, 0.9111], ["Be", 0.9977, 0.0368, 0.5501], ["O", 0.8231, 0.1914, 0.305], ["Be", 0.6832, 0.9273, 0.3794], ["N", 0.8407, 0.4389, 0.8014], ["O", 0.5072, 0.7826, 0.7849], ["O", 0.2357, 0.9664, 0.5119], ["Be", 0.0262, 0.6041, 0.4486], ["Be", 0.2438, 0.3733, 0.2855], ["Be", 0.9994, 0.2375, 0.8713], ["O", 0.5648, 0.6905, 0.8715], ["Be", 0.4147, 0.2596, 0.456], ["Be", 0.5664, 0.492, 0.4311], ["O", 0.4705, 0.1339, 0.3357], ["Be", 0.4272, 0.0877, 0.398], ["O", 0.9336, 0.9605, 0.6623], ["Be", 0.0907, 0.4269, 0.3268], ["O", 0.6409, 0.1784, 0.8018], ["Be", 0.6272, 0.4699, 0.5082], ["Be", 0.071, 0.0074, 0.3145], ["O", 0.9555, 0.5864, 0.3957], ["Ba", 0.7952, 0.14, 0.4842], ["O", 0.4166, 0.7702, 0.2747], ["O", 0.7704, 0.302, 0.3952], ["O", 0.7992, 0.6846, 0.693], ["O", 0.228, 0.1026, 0.2995], ["O", 0.0909, 0.3106, 0.2929], ["O", 0.0726, 0.3073, 0.4791], ["O", 0.9015, 0.8626, 0.5686], ["O", 0.3437, 0.3784, 0.3261], ["O", 0.051, 0.9853, 0.3799], ["Be", 0.8006, 0.8983, 0.3097], ["O", 0.4637, 0.5076, 0.7942], ["Be", 0.1583, 0.4822, 0.9008], ["Be", 0.2082, 0.98, 0.2666], ["Be", 0.2996, 0.6204, 0.2755], ["Ba", 0.4438, 0.6655, 0.474], ["N", 0.5813, 0.369, 0.4558], ["O", 0.3137, 0.532, 0.9038], ["O", 0.4727, 0.7428, 0.6836], ["O", 0.1645, 0.2435, 0.4088], ["O", 0.6105, 0.1773, 0.6402], ["O", 0.7521, 0.8633, 0.7488], ["O", 0.5665, 0.0433, 0.259], ["O", 0.9018, 0.1343, 0.3954], ["Be", 0.0331, 0.7001, 0.6155], ["Ba", 0.721, 0.3796, 0.2982], ["O", 0.9021, 0.2868, 0.8535], ["Be", 0.6352, 0.8904, 0.7537], ["O", 0.7784, 0.3346, 0.5626], ["Be", 0.2594, 0.3798, 0.906], ["O", 0.8335, 0.1766, 0.6532], ["O", 0.7881, 0.8744, 0.3791], ["Ba", 0.5569, 0.6204, 0.6269], ["O", 0.4241, 0.4635, 0.4119], ["O", 0.3065, 0.2503, 0.5029], ["Be", 0.7863, 0.565, 0.6615], ["N", 0.1384, 0.0638, 0.5891], ["O", 0.9002, 0.6198, 0.2606], ["Be", 0.5527, 0.0427, 0.7692], ["O", 0.9696, 0.876, 0.7474], ["Be", 0.0835, 0.4436, 0.4895], ["O", 0.0515, 0.8224, 0.6481], ["Be", 0.4117, 0.6637, 0.8768], ["N", 0.9526, 0.4589, 0.4783], ["Be", 0.6385, 0.2745, 0.43], ["O", 0.6688, 0.9273, 0.3141], ["O", 0.034, 0.14, 0.8412], ["N", 0.6496, 0.4332, 0.6387], ["O", 0.1509, 0.7307, 0.4682], ["O", 0.0098, 0.3764, 0.3793], ["O", 0.2013, 0.5578, 0.5212], ["Be", 0.6734, 0.7204, 0.3827], ["Be", 0.7768, 0.2695, 0.8258], ["Be", 0.0316, 0.9068, 0.6032], ["N", 0.335, 0.1761, 0.4024], ["Be", 0.1535, 0.2265, 0.4764], ["Be", 0.5868, 0.887, 0.6722], ["O", 0.3924, 0.1701, 0.6524], ["Be", 0.9288, 0.2221, 0.703], ["Be", 0.4664, 0.1015, 0.2745], ["N", 0.6203, 0.0058, 0.7191], ["Be", 0.896, 0.9738, 0.7262], ["O", 0.8929, 0.0754, 0.5729], ["Be", 0.911, 0.433, 0.4109], ["O", 0.4217, 0.8884, 0.5016], ["O", 0.3154, 0.3, 0.8779], ["O", 0.0882, 0.5477, 0.8719], ["Be", 0.4569, 0.0973, 0.6285], ["O", 0.3469, 0.9291, 0.4131], ["Be", 0.2042, 0.2105, 0.8323], ["Be", 0.9561, 0.1782, 0.2978], ["Ba", 0.9747, 0.8823, 0.8471], ["Be", 0.4985, 0.4284, 0.7519], ["Be", 0.9413, 0.8222, 0.6865], ["O", 0.4067, 0.9499, 0.7897], ["O", 0.1459, 0.7405, 0.573], ["Be", 0.2812, 0.3486, 0.6729], ["Be", 0.313, 0.4617, 0.781], ["Be", 0.8562, 0.238, 0.3671], ["Be", 0.3164, 0.3179, 0.3871], ["O", 0.2032, 0.3127, 0.7864], ["O", 0.152, 0.8019, 0.8442], ["O", 0.1787, 0.5719, 0.3105], ["Be", 0.5361, 0.783, 0.3081], ["Be", 0.1985, 0.0801, 0.5247], ["Be", 0.4126, 0.6913, 0.7377], ["O", 0.0548, 0.8808, 0.2773], ["O", 0.0635, 0.069, 0.4924], ["Be", 0.4899, 0.9685, 0.5524], ["Be", 0.6729, 0.3081, 0.7689], ["O", 0.1847, 0.1911, 0.6756], ["Be", 0.0704, 0.0876, 0.6438], ["Be", 0.1932, 0.6978, 0.8596], ["Ba", 0.0349, 0.4022, 0.6028], ["O", 0.2129, 0.4337, 0.6658], ["O", 0.3468, 0.7482, 0.8618], ["Be", 0.7657, 0.0559, 0.6059], ["O", 0.7719, 0.532, 0.5317], ["O", 0.3232, 0.9518, 0.258], ["Be", 0.6442, 0.6483, 0.2898], ["O", 0.9041, 0.5642, 0.6263], ["Be", 0.2813, 0.8875, 0.4708], ["O", 0.5935, 0.9151, 0.4235], ["O", 0.43, 0.4022, 0.6983], ["O", 0.7454, 0.3068, 0.7136], ["O", 0.5519, 0.1247, 0.4412], ["N", 0.5527, 0.6655, 0.3365], ["Be", 0.4422, 0.5148, 0.3536], ["Be", 0.8846, 0.3992, 0.7434], ["Be", 0.6998, 0.1445, 0.6861], ["Be", 0.1727, 0.1088, 0.4038], ["Be", 0.2528, 0.9, 0.5634], ["O", 0.3136, 0.5039, 0.247], ["Be", 0.3504, 0.1609, 0.3384], ["O", 0.2764, 0.5625, 0.7556], ["H", 0.5131, 0.4402, 0.2708], ["H", 0.4486, 0.2483, 0.2195], ["H", 0.9827, 0.6267, 0.2481], ["H", 0.4053, 0.5304, 0.2376], ["H", 0.3074, 0.0975, 0.8338], ["H", 0.3975, 0.3604, 0.8589], ["H", 0.2383, 0.8799, 0.8349], ["H", 0.5858, 0.6571, 0.903]]}, "definitions": "The barrier for holes is the channel's valence edge less the insulator's, and that for electrons is the insulator's conduction edge less the channel's. By our own rule, the glass's valence edge passes over one filled level for every 20 anions, which in oxides usually puts it 0.2 to 0.7 eV under the highest, and with nitrogen can put it further. Its conduction edge passes over up to as many empty levels that are spread over fewer than ten atoms.", "run_times": ["r²SCAN and HSE06 on the channel in our DFT code, 2 runs (3 to 12 atoms): 10 to 58 s each on 16 vCPUs (AMD EPYC).", "melt, quench and vibrations of the glass with PET-MAD, 6 runs (143 atoms): 3,518 to 4,256 s each on 4 vCPUs (AMD EPYC).", "r²SCAN relaxation of the glass in our DFT code, 6 runs (143 atoms): 93 to 557 s each on 16 vCPUs (AMD EPYC, Intel Xeon).", "levels of the glass in our DFT code, once with HSE06 and twice with dielectric-dependent PBE0, 6 runs (143 atoms): 152 to 284 s each on 16 vCPUs (AMD EPYC, Intel Xeon).", "melt and quench of the film with PET-MAD, 16 runs (184 atoms): 2,862 to 7,077 s each on 4 vCPUs (AMD EPYC).", "relaxation of the sheet on the film with PET-MAD and D3, 16 runs (220 atoms): 398 to 995 s each on 4 vCPUs (AMD EPYC, Intel Xeon).", "r²SCAN+rVV10 relaxation of the stack in our DFT code, 16 runs (220 atoms): 69 to 180 s each on 16 vCPUs (AMD EPYC, Intel Xeon)."]}